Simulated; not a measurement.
{"formula": "BaCoIn4", "space_group": "Pmma", "property": "altermagnetism and spin splitting", "method": {"name": "r²SCAN", "program": "dft", "known_error": "Its classing of a given order agreed with a second analysis for all 137 antiferromagnets in our tests, so it is as sure as the calculated order and structure."}, "notes": ["In the calculated order, spins are opposed in all of the Co–Co pairs at 4.34 Å and in none at 5.09 Å. The real crystal's pattern can be another.", "The remaining notes are on the crystal's structure and ground state.", "r²SCAN puts the magnetic metals Cr, Fe and Co too low in energy beside many of their compounds, so one that has been made can seem unstable, most of all where that element is among its competing phases."], "caution": "The crystal's structure or ground state is in some doubt; see the notes after the results.", "values": {"is_altermagnet": false, "largest_spin_moment_within_a_sphere_μB": 1.08}, "structure": {"cell": {"a": 8.6, "b": 4.341, "c": 8.121}, "sites": [["Ba", "2e", 0.25, 0, 0.4014], ["Co", "2e", 0.25, 0, 0.8327], ["In", "2a", 0, 0, 0], ["In", "2f", 0.25, 0.5, 0.0582], ["In", "4j", 0.0729, 0.5, 0.7165]], "relaxed_in": "r²SCAN", "starting_structure": "a calculated one from the Open Quantum Materials Database"}, "ground_state": {"method": "r²SCAN", "program": "dft", "energy_above_hull_meV_per_atom": 163, "magnetic_order": "antiferromagnetic"}, "notes_on_the_results": {"notes": ["It isn't an altermagnet, since a translation takes one spin's atoms to the other's, which makes the two spins' bands the same at every k-point. None of the orders that were searched is one.", "The remaining notes are on the crystal's structure and ground state.", "Only some starts reach its moments, and DFT often gives such a metal moments that the real one lacks, so this one's may not be real."]}}